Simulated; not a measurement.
{"formula": "LaZrGa", "space_group": "P4/nmm", "property": "altermagnetism and spin splitting", "method": {"name": "r²SCAN", "program": "dft", "known_error": "Its classing of a given order agreed with a second analysis for all 137 antiferromagnets in our tests, so it is as sure as the calculated order and structure."}, "notes": ["The remaining notes are on the crystal's structure and ground state.", "r²SCAN can give a metal moments that are too large, or that the real one lacks, and can choose the wrong order."], "structure": {"origin_choice": 2, "cell": {"a": 4.431, "c": 8.048}, "sites": [["La", "2c", 0.25, 0.25, 0.3514], ["Zr", "2a", 0.75, 0.25, 0], ["Ga", "2c", 0.25, 0.25, 0.7687]], "relaxed_in": "r²SCAN", "starting_structure": "a calculated one from the Alexandria database"}, "values": {"is_altermagnet": false, "largest_spin_moment_within_a_sphere_μB": 0.17}, "ground_state": {"method": "r²SCAN", "program": "dft", "energy_above_hull_meV_per_atom": 66, "magnetic_order": "antiferromagnetic"}, "notes_on_the_results": {"notes": ["In the calculated order, spins are parallel out to 6.27 Å, and opposed in all of the La–La pairs at 6.47 Å and in none at 7.40 Å. The real crystal's pattern can be another.", "It isn't an altermagnet, since a translation takes one spin's atoms to the other's, which makes the two spins' bands the same at every k-point. None of the orders that were searched is one."]}}